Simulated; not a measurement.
{"formula": "Ag3AuZn3", "space_group": "Cmmm", "property": "orbital make-up of the electronic states", "method": {"name": "r²SCAN, with Löwdin's projections of the states", "program": "our DFT code", "known_error": "In our tests on 61 crystals, our DFT code and VASP agreed within 0.05 eV on a centre and 1 point on a share nine times in ten, but another choice of orbitals often changes a share by 10 to 60% of itself, and typically moves a centre by 0.1 eV, or by 0.3 for an early metal's d and 0.7 for a metal's p."}, "notes": ["Our DFT code projects the states on free atoms' orbitals, made orthogonal by Löwdin's method, and our own script averages over energy, so counts and shares are approximate.", "A shell's centre is the mean energy of the middle 80% of its filled states, over all its element's atoms, and its marks are the means around their 10% and 90% points. Its count includes its share of the bonds, so a formally empty shell has one too.", "In our tests against measurement (in arXiv:1505.05245 and arXiv:2007.11150), r²SCAN put the d states of Zn and Cd 1.6 to 3.2 eV too high.", "Energies are from the Fermi level, and states are counted down to −12 eV, or −17 for Zn 3d. A shell may have gaps between its marks, so its centre is a mean and needn't be a level. Weight in a distant band can pull a mark far out, and the centre too.", "Densities of states are of both spins, and are converged to about 5%, except beside narrow peaks and in dips. Those at the Fermi level are averaged over about 0.1 eV, so beside a steep edge they take in its tail.", "These states are calculated without spin–orbit coupling, which would split Au 5d."], "caution": "Some of these results are doubtful; see the notes after them.", "values": {"filled_shells": {"Ag 4d": {"electrons_per_atom": 9.9, "centre_eV": -5.02, "lower_mark_eV": -6.4, "upper_mark_eV": -3.8}, "Au 5d": {"electrons_per_atom": 9.8, "centre_eV": -5.04, "lower_mark_eV": -6.9, "upper_mark_eV": -3.6}, "Zn 3d": {"electrons_per_atom": 10.0, "centre_eV": -7.68, "lower_mark_eV": -8.0, "upper_mark_eV": -6.8}}, "states_at_the_fermi_level_per_eV_per_atom": 0.26, "mean_states_per_eV_per_atom_in_ranges_from_the_fermi_level": {"−1.5 to 0 eV": 0.27, "−0.3 to 0 eV": 0.27, "0 to 0.3 eV": 0.29, "0 to 1.5 eV": 0.27}, "shares_at_the_fermi_level_percent": {"Ag 4d": 6, "Au 5d": 3, "Zn 3d": 1, "the rest": 90}, "states_at_the_fermi_level_per_eV_per_atom_of_its_element": {"Ag 4d": 0.035, "Au 5d": 0.054, "Zn 3d": 0.005}}, "structure": {"cell": {"a": 9.257, "b": 9.41, "c": 5.398}, "sites": [["Ag", "4g", 0.2459, 0, 0], ["Ag", "4h", 0.3397, 0, 0.5], ["Ag", "4i", 0, 0.3357, 0], ["Au", "4j", 0, 0.2372, 0.5], ["Zn", "4k", 0, 0, 0.2481], ["Zn", "8m", 0.25, 0.25, 0.2498]], "relaxed_in": "r²SCAN", "starting_structure": "a calculated one from the Alexandria database"}, "ground_state": {"method": "r²SCAN", "program": "our DFT code", "energy_above_hull_meV_per_atom": 72, "magnetic_order": "none"}, "notes_on_the_results": {"notes": ["Within 1.5 eV of the Fermi level the density of states, per eV and atom and averaged over about 0.1 eV, is highest (0.32) at +0.75 eV. Within 1.5 eV of the Fermi level it is lowest (0.21) at −1.20 eV.", "The rest of the states lies in shells that aren't named, such as most elements' outer s, or in no orbital, as between the atoms. At the Fermi level it is so large that the named shells are a poor description. Most metals' empty p shells aren't projected on, so their neighbours' counts and shares take in part of that weight."]}, "run_times": {"this_property": ["Our DFT code, r²SCAN single point with density of states (14 atoms, 252 k-points, 1,200-point k-mesh for the density of states): 49 s on 16 vCPUs (Intel Xeon)."]}}